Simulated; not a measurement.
{"formula": "BaMgPF", "space_group": "P4/nmm", "property": "Seebeck coefficient against doping and temperature", "of": {"carriers": "electrons"}, "method": {"name": "Boltzmann equation at a constant relaxation time, on HSE06's bands with spin–orbit coupling, as our own script fitted them to its levels and r²SCAN's", "program": "The DFT code and BoltzTraP2 26.3.1", "known_error": "In our only tests with gaps over 1 eV in r²SCAN, on three oxides and TiCoSb, whose gaps reach 2.2 eV, it fell short of all 14 measured coefficients, typically by a third. Our checks add no k-points between the lines that a note describes, so a value can occasionally be off by several times what they show, above all where many bands cross near an edge, as in a supercell."}, "notes": ["Each mass is that of one parabolic band with as many electrons and the same conductivity or Seebeck coefficient.", "The values without an axis are for grains of all orientations side by side.", "While one sign of carrier conducts, the coefficient depends on how the relaxation time changes with energy, and not on its length. The second set of values has scattering in proportion to the density of states, which in doped crystals missed measurements by more, nearly always falling short, and sometimes had the wrong sign.", "Doping only moves the Fermi level in the static crystal's bands, which is crude at 10²¹ per cm³. Phonon drag and polarons are left out, and whether the crystal can be so doped or so heated isn't calculated.", "The remaining notes are on the crystal's structure and ground state.", "The gap in r²SCAN is typically 20 to 30% too narrow, by our tests."], "caution": "Some of these results are doubtful; see the notes after them.", "structure": {"origin_choice": 2, "cell": {"a": 4.319, "c": 9.518}, "sites": [["Ba", "2c", 0.25, 0.25, 0.3404], ["Mg", "2a", 0.75, 0.25, 0], ["P", "2c", 0.25, 0.25, 0.8478], ["F", "2b", 0.75, 0.25, 0.5]], "relaxed_in": "r²SCAN", "starting_structure": "a calculated one, made by putting other elements into a structure from the Materials Project or the Crystallography Open Database and relaxing it with the learned potential PET-OMat"}, "values": {"net_doping_per_cm3": [1e+18, 1e+19, 1e+20, 1e+21], "seebeck_coefficient_microvolt_per_K": {"300 K": [-412, -221, -76, null], "600 K": [-508, -312, -140, null], "900 K": [-568, -371, -188, -72]}, "seebeck_coefficient_with_scattering_by_density_of_states_microvolt_per_K": {"300 K": [-361, -174, -40, null], "600 K": [-449, -255, -87, null], "900 K": [-504, -308, -128, -24]}, "seebeck_coefficient_by_axis_microvolt_per_K": {"a": {"300 K": [-412, -222, -78, null], "600 K": [-511, -316, -145, null], "900 K": [-574, -378, -195, -74]}, "c": {"300 K": [-410, -219, -68, null], "600 K": [-494, -298, -116, null], "900 K": [-539, -341, -151, -46]}}, "conductivity_over_relaxation_time_1e18_per_ohm_m_s": {"300 K": [0.053, 0.52, 4.7, null], "600 K": [0.048, 0.48, 4.5, null], "900 K": [0.045, 0.45, 4.2, 33]}, "conductivity_over_relaxation_time_by_axis_1e18_per_ohm_m_s": {"a": {"300 K": [0.062, 0.61, 5.6, null], "600 K": [0.058, 0.58, 5.4, null], "900 K": [0.055, 0.55, 5.3, 46]}, "c": {"300 K": [0.034, 0.33, 2.9, null], "600 K": [0.03, 0.29, 2.5, null], "900 K": [0.025, 0.24, 2.1, 7.6]}}, "fermi_level_above_the_conduction_band_bottom_eV": {"300 K": [-0.06, 0.01, 0.13, null], "600 K": [-0.18, -0.05, 0.11, null], "900 K": [-0.32, -0.13, 0.08, 0.49]}, "conductivity_mass_in_electron_masses": {"300 K": [0.53, 0.54, 0.6, null], "600 K": [0.58, 0.59, 0.63, null], "900 K": [0.63, 0.63, 0.67, 0.85]}, "seebeck_mass_in_electron_masses": {"300 K": [0.53, 0.53, 0.57, null], "600 K": [0.56, 0.56, 0.59, null], "900 K": [0.59, 0.6, 0.62, 0.83]}, "highest_power_factor_over_relaxation_time_1e10_W_per_m_K2_s": {"300 K": 3.1, "600 K": 8.7, "900 K": 17}, "doping_at_that_power_factor_per_cm3": {"300 K": 4e+19, "600 K": 1e+20, "900 K": 1e+21}, "seebeck_coefficient_at_that_power_factor_microvolt_per_K": {"300 K": -131, "600 K": -126, "900 K": -72}, "with_a_coefficient_of_at_least_100_microvolt_per_K": {"highest_power_factor_over_relaxation_time_1e10_W_per_m_K2_s": {"900 K": 16}, "doping_at_that_power_factor_per_cm3": {"900 K": 3e+20}, "seebeck_coefficient_at_that_power_factor_microvolt_per_K": {"900 K": -126}}, "gap_of_these_bands_eV": 2.43}, "ground_state": {"method": "r²SCAN", "program": "dft", "energy_above_hull_meV_per_atom": 0, "magnetic_order": "none"}, "notes_on_the_results": {"notes": ["The bands are r²SCAN's, corrected by a fit to HSE06's own levels at 53 k-points. Near the edges the fit misses a point that is left out of it by about 2 meV, on average.", "The bands have a gap of 2.43 eV, against a gap of 2.11 eV in r²SCAN with spin–orbit coupling.", "Within 0.3 eV of their bottom, the conduction bands have minima at Γ (one valley).", "The sums count the calculated bands' states within 1.2 eV of the band edges, with BoltzTraP2's limit on the Fermi function's argument (fd._FD_XMAX) set to 60. For the second set, our script finds the mean squared velocity at each energy in bins of 0.005 meV, on up to eight randomly shifted k-meshes.", "BoltzTraP2 interpolated the bands from 313 k-points that symmetry leaves distinct, and misses further points near the edges by about 2 meV. The crystal's lattice planes lie up to 9.5 Å apart, so each k-point near a band edge was put on a line of 12 across the zone, at right angles to those planes. As a check, the sums were repeated with lines of half as many, and with a Fourier series that is smoother from one line to the next, each time with other random shifts. That changes the given tables of Seebeck coefficients and conductivities by 1% or less, with a coefficient's size taken as at least 86 μV/K and at most 500.", "A null Seebeck coefficient at one doping is where the Fermi level would lie over 0.5 eV beyond the gap, which wasn't calculated.", "The highest power factor is sought among the dopings of 10¹⁷ to 10²¹ per cm³ that give the coefficient the carriers' own sign, and leave the Fermi level within 0.5 eV of the gap. At 900 K it is still rising at one of those limits. At 900 K its coefficient is under 100 μV/K in size, so the carriers' own conduction of heat would leave a poor thermoelectric."]}, "run_times": {"this_property": ["r²SCAN+SOC single point with band energies, 3 runs (8 atoms, 64 k-points): from 10 s (bands at 32 k-points) to 15 s (bands at 94 k-points) on 16 vCPUs (Intel Xeon), summing to 39 s.", "r²SCAN+SOC single point with band energies (8 atoms, 64 k-points, bands at 10 k-points): 20 s on 4 vCPUs (Intel Xeon).", "Gaussian-process model of a hybrid's correction to the bands, 3 runs: 1 to 2 s each on 4 vCPUs (AMD EPYC), summing to 4 s.", "HSE06+SOC single point with band energies, 2 runs (8 atoms, 36 k-points, light settings): 46 s (bands at 19 k-points) and 60 s (bands at 24 k-points) on 16 vCPUs (Intel Xeon).", "r²SCAN+SOC single point with band energies (8 atoms, 64 k-points, bands at 146 k-points): 20 s on 16 vCPUs (Intel Xeon).", "BoltzTraP2, band interpolation and Boltzmann transport, 3 runs (8 atoms, 7 bands): from 7 s (313 irreducible k-points) to 10 s (203 irreducible k-points) on 4 vCPUs (AMD EPYC), summing to 25 s.", "BoltzTraP2, band interpolation and search for valleys (8 atoms, 7 bands, 173 irreducible k-points): 3 s on 4 vCPUs (AMD EPYC).", "Together these used 47 vCPU-minutes."]}}